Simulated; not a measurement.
{"formula": "Y8As3PTe4", "space_group": "R-3m", "property": "electric field gradients and quadrupole couplings", "method": {"name": "r²SCAN+rVV10", "program": "dft", "known_error": "In our tests on 74 crystals, 83 quadrupole couplings of various elements lay typically 10% from the measured ones, and within 25% four times in five, though small ones can be far off."}, "notes": ["The gradients are for atoms at rest. Vzz is the tensor's principal value of largest size. A coupling is the size of eQVzz/h, for the isotope's tabulated quadrupole moment Q (Stone, IAEA, INDC(NDS)-0833, 2021). A site's number counts its element's sites in the structure's order.", "Spin–orbit coupling is left out, which can move the gradients at and beside Te. In our tests it moved some heavy elements' by next to nothing, and Bi's in Bi₂Se₃ by over half."], "caution": "Some of these results are doubtful; see the notes after them.", "values": {"sites": {"Y1": {"Vzz_1e21_V_per_m2": 0.49, "asymmetry": 0.0}, "Y2": {"Vzz_1e21_V_per_m2": 0.39, "asymmetry": 0.19}, "As": {"Vzz_1e21_V_per_m2": 0.69, "asymmetry": 0.53, "Vzz_axis": "along c", "isotope": "75As", "quadrupole_coupling_size_MHz": 5.17, "highest_NQR_line_MHz": 2.71}, "P": {"Vzz_1e21_V_per_m2": 0.33, "asymmetry": 0.0}, "Te1": {"Vzz_1e21_V_per_m2": 2.95, "asymmetry": 0.0}, "Te2": {"Vzz_1e21_V_per_m2": 3.38, "asymmetry": 0.44}}}, "structure": {"cell": {"a": 8.335, "c": 21.073}, "sites": [["Y", "6c", 0, 0, 0.2395], ["Y", "18h", 0.1639, 0.8361, 0.5718], ["As", "9d", 0.5, 0, 0.5], ["P", "3b", 0, 0, 0.5], ["Te", "3a", 0, 0, 0], ["Te", "9e", 0.5, 0, 0]], "relaxed_in": "r²SCAN+rVV10", "starting_structure": "a calculated one from the Alexandria database"}, "ground_state": {"method": "r²SCAN+rVV10", "program": "dft", "energy_above_hull_meV_per_atom": 14, "magnetic_order": "none"}, "notes_on_the_results": {"notes": ["At As, a coarser mesh of k-points changes the gradient by 6%.", "By Löwdin's projections, As's p orbital along the axis of Vzz holds 1.37 electrons, and the two across it 1.35 each on average. These counts move charge from anions to cations, so they compare only between sites with like neighbours, and to about 0.03 electron. In our tests an imbalance of under 0.2 electron followed the gradient poorly.", "At Y1, Y2, P, Te1 and Te2, a coarser mesh of k-points may change the gradient by up to a quarter, or by 0.04 × 10²¹ V/m² where it is small."]}, "run_times": {"this_property": ["r²SCAN+rVV10 single point with electric field gradients, 2 runs (16 atoms): 13 s (6×6×6 k-mesh) and 25 s (448 k-points) on 16 vCPUs (AMD EPYC).", "r²SCAN+rVV10 single point (16 atoms, 8×8×8 k-mesh): 37 s on 16 vCPUs (AMD EPYC).", "Together these used 20 vCPU-minutes."]}}